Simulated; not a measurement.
{"formula": "Ti3MoRh", "space_group": "Cmcm", "property": "electric field gradients and quadrupole couplings", "method": {"name": "r²SCAN", "program": "dft", "known_error": "In our tests on 74 crystals, none a known magnet or with a U, 83 quadrupole couplings lay typically 10% from the measured ones, but small ones can be far off, and in four salts with nearly degenerate d orbitals Fe's Mössbauer splittings were mostly 1.6 to 3 times too large."}, "notes": ["The gradients are for atoms at rest. Vzz is the tensor's principal value of largest size. A coupling is the size of eQVzz/h, for the isotope's tabulated quadrupole moment Q (Stone, IAEA, INDC(NDS)-0833, 2021). A site's number counts its element's sites in the structure's order.", "The gradients are those of the magnetic state, whose order, uneven filling of the orbitals or slight distortion can give a site a gradient or an asymmetry that the structure's symmetry forbids. Where it makes a site's atoms differ, the largest is given. An NQR line leaves out the hyperfine field of that order, which would split it."], "caution": "Some of these results are doubtful; see the notes after them.", "structure": {"cell": {"a": 4.429, "b": 15.791, "c": 4.432}, "sites": [["Ti", "4c", 0, 0.0573, 0.25], ["Ti", "4c", 0, 0.2495, 0.25], ["Ti", "4c", 0, 0.4404, 0.25], ["Mo", "4c", 0, 0.85, 0.25], ["Rh", "4c", 0, 0.6501, 0.25]], "relaxed_in": "r²SCAN", "starting_structure": "a calculated one from the Alexandria database"}, "values": {"sites": {"Ti1": {"Vzz_1e21_V_per_m2": 0.55, "asymmetry": 0.92, "Vzz_axis": "along a", "isotope": "49Ti", "quadrupole_coupling_size_MHz": 3.29, "highest_NQR_line_MHz": 0.639}, "Ti2": {"Vzz_1e21_V_per_m2": -0.97, "asymmetry": 0.02, "Vzz_axis": "along b (towards a neighbouring Ti)", "isotope": "49Ti", "quadrupole_coupling_size_MHz": 5.8, "highest_NQR_line_MHz": 1.24}, "Ti3": {"Vzz_1e21_V_per_m2": 1.29, "asymmetry": 0.02, "Vzz_axis": "along b", "isotope": "49Ti", "quadrupole_coupling_size_MHz": 7.72, "highest_NQR_line_MHz": 1.65}, "Mo": {"Vzz_1e21_V_per_m2": -1.58, "asymmetry": 0.64, "isotope": "95Mo", "quadrupole_coupling_size_MHz": 0.838, "highest_NQR_line_MHz": 0.235}, "Rh": {"Vzz_1e21_V_per_m2": 1.13, "asymmetry": 0.6}}}, "ground_state": {"method": "r²SCAN", "program": "dft", "energy_above_hull_meV_per_atom": 6, "magnetic_order": "antiferromagnetic", "kind_of_order_is_decided_in_this_method": false}, "notes_on_the_results": {"notes": ["At Ti1, a coarser mesh of k-points changes the gradient by 12%.", "At Mo and Rh, a coarser mesh of k-points may change the gradient by up to a quarter, or by 0.04 × 10²¹ V/m² where it is small.", "Where the asymmetry is near 1, Vzz's sign and axis say little.", "The remaining notes are on the crystal's structure and ground state.", "The magnetic order is undecided, since the lowest states are too close to rank with confidence. DFT often gives a metal weak moments that the real one lacks, so this one's may not be real."]}, "run_times": {"this_property": ["r²SCAN single point with electric field gradients, 2 runs (20 atoms, spin-polarised): 76 s (288 k-points) and 98 s (600 k-points) on 16 vCPUs (AMD EPYC)."]}}